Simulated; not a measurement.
{"formula": "Y3Pt8Au", "space_group": "R3m", "property": "relaxed structure and formation energy", "method": {"name": "r²SCAN", "program": "our DFT code", "known_error": "On alloys and other crystals with few anions or none in our tests, it missed measured formation enthalpies by 0.05 eV per atom and volumes by 1.5% on average. Its competing phases and elements may have used any of our builds. Put on one zero, their energies agreed within 0.13 meV per atom in nine of ten, but about one magnetic run in fifty ended in another state."}, "notes": ["A learned potential took the relaxation's first steps, and DFT finished it. No distortion of lower symmetry was looked for, except any that an order of spins or orbitals brings, so the crystal may be unstable against one.", "The values with spin–orbit coupling rest on a further run, with no atom moved. All the others leave it out. In our tests on six compounds, our DFT code and VASP differed by 0.01 eV per atom on average in the coupling's effect on the formation energy.", "The hull is built from a list of measured and predicted phases of these elements, in the same method. Most of those were relaxed by a learned potential and then loosely by DFT, which in a few left the potential's cell as it was.", "In our tests the cohesive energies of 22 transition metals missed by 0.4 eV per atom on average, and a compound carries its elements' errors in proportion.", "The states at the Fermi level are averaged over about 0.1 eV.", "A label such as Y1 counts that element's sites, in the structure's order.", "The formation energy is relative to hcp Y (ferromagnetic in r²SCAN, unlike the real metal; the moments lower that metal by about 40 meV per Y atom), fcc Pt and fcc Au.", "Our list of phases has no other structure of this formula, so none was compared."], "values": {"formation_energy_eV_per_atom": -1.023, "energy_above_hull_meV_per_atom": 15, "cohesive_energy_eV_per_atom": 6.13, "band_gap_eV": 0.0, "states_at_fermi_level_per_eV_per_atom": 0.49, "unenhanced_sommerfeld_coefficient_mJ_per_K2_per_mol_of_atoms": 1.16, "density_g_per_cm3": 15.32, "volume_Å3_per_atom": 18.29, "magnetic_order": "none", "formation_energy_with_spin_orbit_eV_per_atom": -1.001, "band_gap_with_spin_orbit_eV": 0.0, "states_at_fermi_level_with_spin_orbit_per_eV_per_atom": 0.55, "dimensions_of_bonding": 3, "is_polar": true, "nearest_neighbours_Å": {"Pt–Pt": 2.65, "Y–Pt": 2.98, "Pt–Au": 3.07}, "neighbours": {"Y1": "12 Pt (3 at 3.00, 3 at 3.12 and 6 at 3.29 Å), 3 Au at 3.19 Å and 1 Y at 3.45 Å", "Y2": "12 Pt (6 at 3.10, 3 at 3.16 and 3 at 3.18 Å) and 4 Y (3 at 3.44 and 1 at 3.45 Å)", "Y3": "12 Pt (6 at 2.98, 3 at 3.22 and 3 at 3.41 Å), 1 Au at 3.11 Å and 3 Y at 3.44 Å", "Pt1": "6 Pt (3 at 2.71 and 3 at 2.72 Å), 3 Y at 3.12 Å and 3 Au at 3.13 Å [icosahedron]", "Pt2": "6 Pt (3 at 2.66 and 3 at 2.68 Å) and 6 Y (3 at 3.16 and 3 at 3.22 Å) [icosahedron]", "Pt3": "6 Pt at 2.66 to 2.72 Å, 1 Au at 3.07 Å and 5 Y (2 at 3.10, 2 at 3.29 and 1 at 3.41 Å) [icosahedron]", "Pt4": "6 Pt (2 at 2.65, 1 at 2.68 and 3 at 2.71 Å), 4 Y (2 at 2.98, 1 at 3.00 and 1 at 3.18 Å) and 2 Au at 3.24 Å [icosahedron]", "Au": "12 Pt (3 at 3.07, 3 at 3.13 and 6 at 3.24 Å) and 4 Y (1 at 3.11 and 3 at 3.19 Å)"}, "lowest_mixture_of_other_formulas": [{"formula": "Y2Pt5Au", "space_group": "Pbam", "share_of_atoms": 0.667, "formation_energy_eV_per_atom": -1.029, "structure_is_from": "Alexandria"}, {"formula": "YPt3", "space_group": "Pm-3m", "share_of_atoms": 0.333, "formation_energy_eV_per_atom": -1.057, "structure_is_from": "the Materials Project"}], "energy_above_that_mixture_meV_per_atom": 15}, "structure": {"cell": {"a": 5.365, "c": 26.41}, "sites": [["Y", "3a", 0, 0, 0], ["Y", "3a", 0, 0, 0.1308], ["Y", "3a", 0, 0, 0.5204], ["Pt", "3a", 0, 0, 0.3207], ["Pt", "3a", 0, 0, 0.8207], ["Pt", "9b", 0.1664, 0.8336, 0.4053], ["Pt", "9b", 0.1685, 0.8315, 0.9029], ["Au", "3a", 0, 0, 0.6382]], "relaxed_in": "r²SCAN", "before_relaxation": {"source": "a calculated one from the Alexandria database", "space_group": "R3m", "cell": {"a": 5.413, "c": 26.535}, "sites": [["Y", "3a", 0, 0, 0], ["Y", "3a", 0, 0, 0.1306], ["Y", "3a", 0, 0, 0.5196], ["Pt", "3a", 0, 0, 0.3202], ["Pt", "3a", 0, 0, 0.8202], ["Pt", "9b", 0.1663, 0.8337, 0.4048], ["Pt", "9b", 0.1684, 0.8316, 0.9025], ["Au", "3a", 0, 0, 0.6379]]}}, "notes_on_the_results": {"notes": ["No lower state came from starting with parallel spins."]}, "run_times": {"relaxation_and_ground_state": ["The learned potential PET-MAD, first guess at the structure, which DFT may not use (12 atoms): 16 s on 4 vCPUs (AMD EPYC).", "Our DFT code, r²SCAN single point, 5 runs (12 atoms): from 19 s (196 k-points, light settings) to 47 s (500 k-points) on 4 vCPUs (Intel Xeon), summing to 2.8 min.", "Our DFT code, r²SCAN relaxation (12 atoms, 196 k-points, 5 steps): 10 s on 16 vCPUs (AMD EPYC).", "Our DFT code, r²SCAN single point with band energies (12 atoms, 242 k-points, bands at 98 k-points): 11 s on 16 vCPUs (AMD EPYC).", "Our DFT code, r²SCAN single point with density of states (12 atoms, 108 k-points, 864-point k-mesh for the density of states): 11 s on 16 vCPUs (AMD EPYC).", "Our DFT code, r²SCAN+SOC single point with density of states (12 atoms, 108 k-points, 864-point k-mesh for the density of states): 28 s on 16 vCPUs (AMD EPYC).", "Together these used 28 vCPU-minutes."]}}